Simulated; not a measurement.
{"formula": "Sr2MgAu2", "space_group": "C2/m", "property": "Mössbauer parameters", "of": {"nucleus": "197Au"}, "method": {"name": "r²SCAN", "program": "dft", "known_error": "Those of linear gold(I) were 11 to 38% too small, and those of square-planar gold(III) up to 1.9 mm/s off, most of all where the measured one is near zero."}, "notes": ["Spin–orbit coupling is left out, which can move the gradients at and beside Au. In our tests it moved some heavy elements' by next to nothing, and Bi's in Bi₂Se₃ by over half.", "The line was fitted to shifts from −1.47 to +2.45 mm/s, so one outside that range may be further off."], "structure": {"cell": {"a": 12.762, "b": 4.444, "c": 11.483, "beta": 119.93}, "sites": [["Sr", "4i", 0.013, 0, 0.1755], ["Sr", "4i", 0.1783, 0, 0.6079], ["Mg", "4i", 0.279, 0, 0.1199], ["Au", "4i", 0.365, 0, 0.9363], ["Au", "4i", 0.4963, 0, 0.6259]], "relaxed_in": "r²SCAN", "starting_structure": "a calculated one from the Alexandria database"}, "values": {"sites": {"Au1": {"isomer_shift_mm_per_s": null, "quadrupole_splitting_mm_per_s": -1.56, "Vzz_1e21_V_per_m2": -13.9, "asymmetry": 0.61, "Vzz_axis": "towards a neighbouring Au"}, "Au2": {"isomer_shift_mm_per_s": null, "quadrupole_splitting_mm_per_s": 1.79, "Vzz_1e21_V_per_m2": 16.0, "asymmetry": 0.59, "Vzz_axis": "along b"}}}, "ground_state": {"method": "r²SCAN", "program": "dft", "energy_above_hull_meV_per_atom": 23, "magnetic_order": "none"}, "notes_on_the_results": {"notes": ["The parameters are for atoms at rest. Velocities are for the γ ray of 77.3 keV. The splitting has the sign of eQVzz, for the ground level's tabulated quadrupole moment Q of +547 mb (Stone, IAEA, INDC(NDS)-0833, 2021). A site's number counts its element's sites in the structure's order.", "At Au1 the isomer shift comes out as +6.27 mm/s.", "At Au2 the isomer shift comes out as +6.49 mm/s.", "By Löwdin's projections in the DFT code, Au1's d orbitals hold 9.75 electrons, and dxy + dx²−y² − (dxz + dyz)/2 − dz² is 0.00, with z along the axis of Vzz; Au2's d orbitals hold 9.73 electrons, and dxy + dx²−y² − (dxz + dyz)/2 − dz² is +0.01, with z along the axis of Vzz. These counts move charge from anions to cations, so they compare only between sites with like neighbours, and to about 0.03 electron. A positive imbalance makes Vzz more positive, but uneven p orbitals, which aren't counted, often outweigh it.", "The isomer shift is against a source in Pt, from the density at the nucleus by a straight line that is fitted to the measured shifts of 12 sites. It misses those by nearly a fifth of their range, so the shift isn't given as a value."]}, "run_times": {"this_property": ["r²SCAN single point with electric field gradients (10 atoms, 1,600 k-points): 45 s on 16 vCPUs (Intel Xeon).", "r²SCAN single point with electric field gradients on a coarser k-mesh as a check (10 atoms, 750 k-points): 91 s on 4 vCPUs (Intel Xeon).", "r²SCAN single point (10 atoms, 384 k-points): 19 s on 16 vCPUs (AMD EPYC).", "Together these used 23 vCPU-minutes."]}}